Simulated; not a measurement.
{"formula": "Bi2ZrF11", "space_group": "Ibam", "property": "relaxed structure and formation energy", "method": {"name": "r²SCAN", "program": "dft", "known_error": "On oxides and halides in our tests, it missed measured formation enthalpies by 0.07 eV per atom and volumes by 1% on average. Its competing phases and elements may have used any of our builds. Put on one zero, their energies agreed within 0.13 meV per atom in nine of ten, but about one magnetic run in fifty ended in another state."}, "notes": ["A learned potential took the relaxation's first steps, and DFT finished it. No distortion of lower symmetry was looked for, except any that an order of spins or orbitals brings, so the crystal may be unstable against one.", "The values with spin–orbit coupling rest on a further run, with no atom moved. All the others leave it out. In our tests on four compounds of Pb, formation energies lay 0.12 eV per atom below measured enthalpies on average without the coupling, and 0.03 below with it.", "The hull is built from a list of measured and predicted phases of these elements, in the same method. Most of those were relaxed by a learned potential and then loosely by DFT, which in a few left the potential's cell as it was.", "In our tests the cohesive energies of 22 transition metals missed by 0.4 eV per atom on average, and a compound carries its elements' errors in proportion.", "Without spin–orbit coupling, which lowers free atoms of Tl, Pb, Bi and Po, the cohesive energy is too high.", "The states at the Fermi level are averaged over about 0.1 eV.", "A label such as F1 counts that element's sites, in the structure's order.", "The formation energy is relative to rhombohedral Bi, ω-Zr (lower in r²SCAN than its usual form) and F₂ molecules.", "Our list of phases has no other structure of this formula, so none was compared."], "caution": "Some of these results are doubtful; see the notes after them.", "structure": {"cell": {"a": 8.164, "b": 10.231, "c": 10.512}, "sites": [["Bi", "8j", 0.1447, 0.316, 0], ["Zr", "4a", 0, 0, 0.25], ["F", "4d", 0.5, 0, 0], ["F", "8j", 0.1299, 0.7153, 0], ["F", "16k", 0.0948, 0.1699, 0.1509], ["F", "16k", 0.1944, 0.0642, 0.363]], "relaxed_in": "r²SCAN", "before_relaxation": {"source": "a calculated one from the Alexandria database", "space_group": "Ibam", "cell": {"a": 8.249, "b": 10.315, "c": 10.694}, "sites": [["Bi", "8j", 0.1457, 0.3161, 0], ["Zr", "4a", 0, 0, 0.25], ["F", "4d", 0.5, 0, 0], ["F", "8j", 0.1285, 0.7136, 0], ["F", "16k", 0.0948, 0.1714, 0.1515], ["F", "16k", 0.1953, 0.0638, 0.3627]]}}, "values": {"formation_energy_eV_per_atom": -2.897, "energy_above_hull_meV_per_atom": 83, "cohesive_energy_eV_per_atom": 4.32, "band_gap_eV": 0.0, "states_at_fermi_level_per_eV_per_atom": 0.23, "unenhanced_sommerfeld_coefficient_mJ_per_K2_per_mol_of_atoms": 0.53, "density_g_per_cm3": 5.43, "volume_Å3_per_atom": 15.68, "magnetic_order": "none", "formation_energy_with_spin_orbit_eV_per_atom": -2.81, "band_gap_with_spin_orbit_eV": 0.0, "states_at_fermi_level_with_spin_orbit_per_eV_per_atom": 0.22, "dimensions_of_bonding": 3, "is_polar": false, "nearest_neighbours_Å": {"Zr–F": 2.09, "Bi–F": 2.11}, "neighbours": {"Bi": "7 F at 2.11 to 2.30 Å", "Zr": "8 F (4 at 2.09 and 4 at 2.17 Å) [ZrF₈ square antiprism]", "F1": "2 Bi at 2.22 Å (180° apart)", "F2": "2 Bi at 2.11 and 2.26 Å (159° apart)", "F3": "1 Zr at 2.17 Å and 1 Bi at 2.22 Å (Zr–F–Bi 162°)", "F4": "1 Zr at 2.09 Å and 1 Bi at 2.30 Å (Zr–F–Bi 163°)"}, "lowest_mixture_of_other_formulas": [{"formula": "BiF3", "space_group": "Pnma", "share_of_atoms": 0.429, "formation_energy_eV_per_atom": -2.612, "structure_is_from": "the Materials Project"}, {"formula": "ZrF4", "space_group": "P2_1/c", "share_of_atoms": 0.357, "formation_energy_eV_per_atom": -4.045, "structure_is_from": "the Materials Project"}, {"formula": "BiF5", "space_group": "I4/m", "share_of_atoms": 0.214, "formation_energy_eV_per_atom": -1.941, "structure_is_from": "the Materials Project"}], "energy_above_that_mixture_meV_per_atom": 83}, "notes_on_the_results": {"notes": ["Through its 7 F, Bi shares corners with 3 Bi and 4 Zr. Through its 8 F, Zr shares corners with 8 Bi.", "No lower state came from starting with parallel or opposed spins.", "Its Fermi level lies about 0.6 eV below a gap of about 4.4 eV, with 2 holes between them for every 28 atoms.", "By the formula's charges, its Bi has a partly filled s shell, so in the real crystal those ions may split into two valences and open a gap. In our tests BaBiO₃, SrBiO₃ and BiO₂ were metals with one Bi site, but had gaps in lower forms with two."]}, "run_times": {"relaxation_and_ground_state": ["The learned potential PET-MAD, first guess at the structure, which DFT may not use (28 atoms): 16 s on 4 vCPUs (Intel Xeon).", "r²SCAN single point, 3 runs (28 atoms): from 19 s (72 k-points, light settings) to 25 s (3×3×3 k-mesh, spin-polarised) on 4 vCPUs (AMD EPYC), summing to 66 s.", "r²SCAN single point, 10 runs: from 9 s (28 atoms, 6×6×6 k-mesh) to 28 s (56 atoms, 36 k-points, spin-polarised, light settings) on 16 vCPUs (AMD EPYC), summing to 2.7 min.", "r²SCAN relaxation (28 atoms, 96 k-points, 7 steps): 25 s on 16 vCPUs (AMD EPYC).", "r²SCAN single point with band energies (28 atoms, 96 k-points, bands at 107 k-points): 24 s on 16 vCPUs (AMD EPYC).", "r²SCAN single point with density of states (28 atoms, 45 k-points, 360-point k-mesh for the density of states): 16 s on 16 vCPUs (AMD EPYC).", "r²SCAN+SOC single point with density of states (28 atoms, 45 k-points, 360-point k-mesh for the density of states): 52 s on 16 vCPUs (AMD EPYC).", "Together these used 80 vCPU-minutes."]}}